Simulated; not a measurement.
{"film": "amorphous In–Ga–Zn oxide (In:Ga:Zn = 3:1:1)", "defect": "an oxygen vacancy", "method": "Plane-wave PAW DFT in VASP 6.6.1, with the potentials In_d, Ga_d_GW, Zn, O and H, at 450 eV, in a periodic amorphous cell of about 72 metal atoms, made self-consistent at the one k-point (¼, ¼, ¼). Each run begins with a rough one in PBEsol, which in a charged cell gives a BRMIX warning, as it starts from neutral atoms. Every run is a single point at a structure that r²SCAN relaxed in our DFT code, in a cell that a learned potential had quenched. A defect's structure is a minimum from a search about one site. It needn't be the lowest there, nor its charge the stable one. The cell has one defect for about 100 O, and a uniform background cancels any charge. Its O are matched to the perfect film's by the least movement, which also names any vacant site, and a distance from the defect is from the nearest of that site and its H. The O K edge is the absorption of X-rays by one O's 1s electron, in the dipole approximation, as the mean of three polarisations. The cell is made self-consistent, without spin, with a whole 1s electron or half of one taken from that O and from the cell, in the meta-GGA r²SCAN or LAK. With that density held, the empty levels are found at four special k-points. A line's energy is its level, plus the cost in total energy of the whole hole in the same functional, plus one constant for each method, which puts crystalline ZnO's highest peak at 537.6 eV, the median of seven published spectra, which span 1.1 eV. Lines are Gaussians, 1 eV wide at half height, and there are no vibrations or excitations of a second electron. Everything is for 528 to 548 eV. The edge is where the cross-section first reaches 0.25 Mb, the mean energy is weighted by it, and a peak is a maximum that stands out by 3% of the highest. An initial-state shift is the depth of r²SCAN's 1s level with no hole, less the mean in the perfect cell. For that, the levels of the half of the atoms that lie furthest from the defect are aligned with the perfect cell's. The O is the hydroxyl's, or at a vacancy the one within 4 Å whose level the vacancy changes most, up or down. It's compared with the O at the same site of the perfect film. A film's spectrum would be the mean over all its O. The initial-state shifts aren't corrected for the charged defect's periodic images or background. In, Ga and Zn count as bonded to O within 2.65, 2.35 and 2.5 Å, and to H within 2.45, 2.2 and 2.25, and H to O within 1.3.", "film's_making": "The film is modelled by 8 cubic, periodic and stoichiometric cells of 168 atoms, with no surface and no hydrogen of their own. A learned potential cooled each from a melt, at 10 K/ps from 1,900 to 700 K, at no pressure. r²SCAN relaxed the cells to zero pressure, though a cube keeps a shear stress of about 1 GPa, and aged them: it put a vacancy (neutral, and +2) or a proton at each O, or a hydride beside each metal atom, relaxed, undid that and relaxed again, and kept any form that was over 0.04 eV lower with no O–O or metal–metal bond. A wider search can still find lower ones. A sputtered or ALD film isn't made so, and its structure may differ.", "known_errors": "At three sites in r²SCAN with a whole hole, a 3×3×3 mesh in place of the four k-points changed the cross-section by 1% on average, and moved the edge and peaks by at most 0.1 eV, though a faint peak can come or go. No larger cell was tried, and no second code has repeated a spectrum.", "lab_check": "Six measured peaks of crystalline β-Ga₂O₃, In₂O₃ and Mg(OH)₂ were compared with our nearest ones. On the scale that we had fixed beforehand, from the highest peaks of ZnO and MgO, r²SCAN's with a whole hole were 1.0 eV off on average, or 30% of the peaks' spacing, which misses our bar of 15%. That matched different peaks of MgO, so after seeing the spectra we set the scale here on ZnO alone. On it the miss is 0.5 eV (15%) with a whole hole in either functional, which is no fresh test. Half a hole does as well on the oxides, but gives no separate first peak in the hydroxide. The heights weren't checked, and we found no measured spectrum of a film like these or of a defect.", "series": "O K edges: oxygen vacancies in amorphous In–Ga–Zn oxide (In:Ga:Zn = 3:1:1)", "cell": {"name": "cell 5, site 126", "atoms_with_no_defect": "In42 Ga14 Zn14 O98", "side_Å": 13.07, "film's_density_g/cm³": 6.27}, "charge": "+2", "metals_about_the_vacant_site_in_the_perfect_film": "In2Ga", "atoms_within_4_Å_of_the_defect_or_described_below,_by_their_numbers_in_this_cell,_xyz_in_Å": "the vacant site: 0.00 0.00 0.00; O 162: -1.11 1.03 0.49; Ga 51: 0.50 0.80 1.36; O 126: 1.91 0.57 0.10; In 22: -1.28 0.22 -1.66; In 36: 1.63 -1.13 -1.10; O 73: -0.24 -1.68 -1.66; O 76: 0.46 -0.69 2.40; O 130: 0.82 0.76 -2.44; O 124: -2.69 -1.05 -0.65; In 0: 1.84 2.26 -1.33; Ga 48: -1.54 2.91 -0.06; In 28: -1.52 -2.96 -0.56; Zn 60: -1.04 -1.84 2.64; O 139: 0.22 3.34 -0.48; O 135: 1.64 1.76 2.44; In 14: -3.41 0.01 1.07; O 164: -2.56 2.19 -1.39; O 132: 2.28 -2.94 -0.26; O 70: -1.29 -3.28 1.44", "about_this_form": ["A wider search in r²SCAN has since found a lower form at this site and charge."], "O": "atom 126", "is": "the most changed O within 4 Å", "neighbours_(and_how_many_O_each_metal_has)": "Ga at 1.90 Å (4 O), In at 2.09 Å (5 O), In at 2.22 Å (6 O), In at 2.43 Å (6 O)", "from_the_defect_Å": 2.0, "in_the_perfect_film": "In at 2.09 Å (6 O), In at 2.12 Å (6 O), In at 2.15 Å (6 O)", "moved_from_there_Å": 0.88, "initial-state_shift_in_r²SCAN_eV": 0.8, "of_which_the_change_from_the_perfect_film_eV": 1.45, "absorption_in_the_perfect_film": {"cross-section_in_Mb_at_every_0.5_eV_from_528_eV": {"r²SCAN, whole hole": "0.00 0.00 0.00 0.00 0.02 0.06 0.15 0.31 0.57 0.91 1.08 0.90 0.65 0.54 0.48 0.44 0.45 0.49 0.56 0.66 0.81 0.93 0.91 0.75 0.66 0.62 0.57 0.53 0.45 0.39 0.37 0.35 0.34 0.33 0.31 0.29 0.27 0.26 0.26 0.26 0.28", "r²SCAN, half a hole": "0.00 0.00 0.01 0.02 0.05 0.11 0.20 0.33 0.54 0.87 1.13 1.01 0.79 0.66 0.56 0.49 0.50 0.56 0.61 0.72 0.89 1.05 1.04 0.94 0.89 0.84 0.80 0.67 0.54 0.48 0.47 0.46 0.45 0.41 0.38 0.34 0.32 0.30 0.28 0.29 0.33", "LAK, whole hole": "0.00 0.00 0.00 0.01 0.02 0.07 0.16 0.32 0.58 0.90 1.04 0.86 0.62 0.53 0.47 0.43 0.45 0.48 0.53 0.63 0.78 0.88 0.86 0.73 0.64 0.60 0.57 0.53 0.45 0.40 0.37 0.35 0.33 0.33 0.31 0.28 0.26 0.25 0.25 0.25 0.28"}, "peaks_in_eV_(and_Mb)": {"r²SCAN, whole hole": "533.0 (1.08), 538.7 (0.94)", "r²SCAN, half a hole": "533.1 (1.13), 538.7 (1.07)", "LAK, whole hole": "532.9 (1.04), 538.7 (0.89)"}, "edge_eV": {"r²SCAN, whole hole": 531.34, "r²SCAN, half a hole": 531.23, "LAK, whole hole": 531.31}, "mean_energy_eV": {"r²SCAN, whole hole": 538.24, "r²SCAN, half a hole": 538.43, "LAK, whole hole": 538.23}}, "absorption_with_the_defect": {"cross-section_in_Mb_at_every_0.5_eV_from_528_eV": {"r²SCAN, whole hole": "0.00 0.00 0.00 0.00 0.00 0.01 0.05 0.13 0.24 0.40 0.64 0.92 1.18 1.26 1.02 0.79 0.66 0.64 0.70 0.71 0.73 0.80 0.79 0.68 0.52 0.41 0.39 0.40 0.36 0.33 0.35 0.34 0.28 0.22 0.21 0.23 0.28 0.32 0.36 0.42 0.45", "r²SCAN, half a hole": "0.00 0.00 0.00 0.00 0.00 0.02 0.06 0.15 0.27 0.41 0.62 0.85 1.13 1.25 1.14 0.96 0.81 0.80 0.82 0.83 0.95 1.03 1.03 0.89 0.65 0.55 0.54 0.50 0.46 0.47 0.47 0.39 0.30 0.25 0.26 0.29 0.33 0.35 0.40 0.46 0.47", "LAK, whole hole": "0.00 0.00 0.00 0.00 0.00 0.01 0.06 0.14 0.25 0.40 0.64 0.90 1.14 1.20 1.00 0.81 0.69 0.63 0.65 0.65 0.66 0.74 0.76 0.68 0.52 0.39 0.37 0.38 0.35 0.33 0.34 0.33 0.27 0.22 0.21 0.24 0.28 0.32 0.36 0.42 0.45"}, "peaks_in_eV_(and_Mb)": {"r²SCAN, whole hole": "534.4 (1.27), 538.7 (0.81)", "r²SCAN, half a hole": "534.4 (1.25), 538.8 (1.04)", "LAK, whole hole": "534.3 (1.21), 538.9 (0.77)"}, "edge_eV": {"r²SCAN, whole hole": 532.04, "r²SCAN, half a hole": 531.94, "LAK, whole hole": 532.01}, "mean_energy_eV": {"r²SCAN, whole hole": 538.26, "r²SCAN, half a hole": 538.47, "LAK, whole hole": 538.25}}, "change_from_the_perfect_film_eV": {"edge": {"r²SCAN, whole hole": 0.69, "r²SCAN, half a hole": 0.71, "LAK, whole hole": 0.7}, "mean energy": {"r²SCAN, whole hole": 0.02, "r²SCAN, half a hole": 0.04, "LAK, whole hole": 0.02}}, "run_times": ["r²SCAN ground state, with core levels and field gradients, in VASP, 2 runs (167 to 168 atoms): 725 to 1,169 s each on 16 vCPUs (AMD EPYC).", "r²SCAN single point with a core hole, and its absorption at that density, in VASP, 2 runs (167 to 168 atoms): 1,865 to 2,937 s each on 16 vCPUs (AMD EPYC).", "r²SCAN single point with half a core hole, and its absorption at that density, in VASP, 2 runs (167 to 168 atoms): 2,824 to 3,317 s each on 16 vCPUs (AMD EPYC, Intel Xeon).", "LAK single point with a core hole, and its absorption at that density, in VASP, 2 runs (167 to 168 atoms): 2,694 to 3,716 s each on 16 vCPUs (AMD EPYC).", "LAK ground state, with core levels and field gradients, in VASP, 2 runs (167 to 168 atoms): 873 to 1,102 s each on 16 vCPUs (AMD EPYC)."]}